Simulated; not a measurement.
{"formula": "SbF3", "space_group": "P2_12_12_1", "property": "orbital make-up of the electronic states", "method": {"name": "r²SCAN, with Löwdin's projections of the states", "program": "our DFT code", "known_error": "In our tests on 61 crystals, our DFT code and VASP agreed within 0.05 eV on a centre and 1 point on a share nine times in ten, but another choice of orbitals often changes a share by 10 to 60% of itself, and typically moves a centre by 0.1 eV, or by 0.3 for an early metal's d and 0.7 for a metal's p."}, "notes": ["Our DFT code projects the states on free atoms' orbitals, made orthogonal by Löwdin's method, and our own script averages over energy, so counts and shares are approximate.", "A shell's centre is the mean energy of the middle 80% of its filled states, over all its element's atoms, and its marks are the means around their 10% and 90% points. Its count includes its share of the bonds, so a formally empty shell has one too.", "What a shell has below the lowest energy that is counted, as in the 2s bands of N, O and F, is left out, so its count can be short.", "Energies are from the valence-band top, and states are counted down to −12 eV, or −17 for Sb 5s. A shell may have gaps between its marks, so its centre is a mean and needn't be a level. Weight in a distant band can pull a mark far out, and the centre too.", "The shares of the highest filled and the lowest empty state are means over any states that are degenerate with them. Those within 0.3 eV can differ, since a flatter band nearby can outweigh that state.", "The rest of the states lies in shells that aren't named, such as most elements' outer s, or in no orbital, as between the atoms.", "These states are calculated without spin–orbit coupling, which would split Sb 5p.", "The remaining notes are on the crystal's structure and ground state.", "The gap of a halide in r²SCAN is typically 25 to 35% too narrow, by our tests."], "structure": {"cell": {"a": 4.503, "b": 7.565, "c": 7.622}, "sites": [["Sb", "4a", 0.1063, 0.236, 0.2426], ["F", "4a", 0.1439, 0.8394, 0.0761], ["F", "4a", 0.1904, 0.4964, 0.1889], ["F", "4a", 0.2641, 0.229, 0.91]], "relaxed_in": "r²SCAN", "starting_structure": "a calculated one from the Open Quantum Materials Database"}, "values": {"filled_shells": {"Sb 5s": {"electrons_per_atom": 1.7, "centre_eV": -4.8, "lower_mark_eV": -8.4, "upper_mark_eV": -0.3}, "Sb 5p": {"electrons_per_atom": 1.1, "centre_eV": -3.45, "lower_mark_eV": -5.2, "upper_mark_eV": -0.4}, "F 2p": {"electrons_per_atom": 5.6, "centre_eV": -3.19, "lower_mark_eV": -5.5, "upper_mark_eV": -1.8}}, "shares_within_0.3_eV_of_the_valence_band_top_percent": {"F 2p": 47, "Sb 5s": 34, "Sb 5p": 17, "the rest": 2}, "shares_within_0.3_eV_of_the_conduction_band_bottom_percent": {"Sb 5p": 77, "F 2p": 12, "the rest": 10}, "shares_of_the_highest_filled_state_percent": {"F 2p": 49, "Sb 5s": 35, "Sb 5p": 15, "the rest": 2}, "shares_of_the_lowest_empty_state_percent": {"Sb 5p": 76, "F 2p": 13, "the rest": 11}}, "ground_state": {"method": "r²SCAN", "program": "our DFT code", "energy_above_hull_meV_per_atom": 5, "magnetic_order": "none"}, "notes_on_the_results": {"notes": ["The remaining notes are on the crystal's structure and ground state.", "The crystal lies 5 meV per atom above another structure of this formula, a measured one (COD 1527327) in space group Ama2, made of separate SbF₃ molecules."]}, "run_times": {"this_property": ["Our DFT code, r²SCAN single point with density of states (16 atoms, 96 k-points, 768-point k-mesh for the density of states): 35 s on 16 vCPUs (AMD EPYC)."]}}